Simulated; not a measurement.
{"formula": "V3Au2", "space_group": "I4/mmm", "property": "magnetic moments under pressure", "method": {"name": "r²SCAN, from cells of slightly less and more volume with the shape and atoms relaxed, at 0 K", "program": "dft", "known_error": "In our tests of r²SCAN on three strongly magnetic metals, the net moment's fall with pressure was within 12% of the measured one in two of them, but three times too small in YFe₂, and in 29 crystals whose d ln m/d ln V was 1 or more, another meta-GGA found no magnetic order in half, and typically differed by a factor of two in the rest."}, "notes": ["r²SCAN can give V, Cr or Mn moments that are too large, or that the real metal lacks, and may then make it far too soft. In one test, on ten metals in which a third or more of the atoms were of those elements and had at least 1 μB, three bulk moduli were 24 to 43% below the measured ones, and the rest within 18%.", "The values leave out spin–orbit coupling.", "The remaining notes are on the crystal's structure and ground state.", "r²SCAN can give a metal moments that are too large, or that the real one lacks, and can choose the wrong order."], "structure": {"cell": {"a": 3.114, "c": 15.664}, "sites": [["V", "2a", 0, 0, 0], ["V", "4e", 0, 0, 0.4126], ["Au", "4e", 0, 0, 0.1897]], "relaxed_in": "r²SCAN", "starting_structure": "a calculated one from the Open Quantum Materials Database"}, "values": {"log_moment_slope_with_log_volume": 3.48, "hydrostatic_bulk_modulus_GPa": 146}, "ground_state": {"method": "r²SCAN", "program": "dft", "energy_above_hull_meV_per_atom": 16, "magnetic_order": "antiferromagnetic"}, "notes_on_the_results": {"notes": ["With 2% less and more volume (steps of 0.02 in ln V), and the shape and atoms relaxed, in the same magnetic order, the pressure changes by +3.07 and −2.76 GPa, which is a bulk modulus of 146 GPa. Each 1% of volume changes a by 0.33% and c by 0.34%.", "The integral of the spin density's size, which is 0.77 μB per atom, changes by −7.25% when squeezed and by +6.68% when stretched, so d ln m/d ln V is 3.48."]}, "run_times": {"this_property": ["r²SCAN relaxation in a fixed cell, 8 runs (10 atoms, 576 k-points, spin-polarised): from 26 s (2 steps) to 53 s (4 steps) on 16 vCPUs (AMD EPYC), summing to 5.2 min."]}}